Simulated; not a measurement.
{"formula": "Li2PuBr6", "space_group": "P-31m", "property": "magnetic ordering temperature, exchange couplings and magnons", "method": {"name": "r²SCAN+rVV10 fit to collinear orders' energies, with a classical Monte Carlo", "program": "The DFT code and UppASD 6.0.2", "known_error": "Our tests had too few crystals with such spins to give its error."}, "notes": ["These values belong to the calculated collinear order, which may well not be the real one, and another order would have others.", "The couplings are from the energies of collinear orders, with the relaxed crystal held. 14 runs were made, in cells of up to 36 atoms. The k-meshes have 24 to 48 points. The order's distortion, which is averaged out of the structure, is left out of these runs too. It lowers the calculated order, so the model can understate that order's stability and its ordering temperature.", "The Curie–Weiss temperature is much rougher than an ordering temperature, and can have the wrong sign where couplings compete.", "With the same couplings, quantum spins S would have mean-field and Curie–Weiss temperatures (S + 1)/S times as large as these classical ones.", "The remaining notes are on the crystal's structure and ground state.", "A partly filled 5f shell has several states in r²SCAN, and a calculation can end in one that is up to 0.1 eV per atom above the lowest, with another gap and another ranking of the magnetic orders.", "r²SCAN puts the filled 5f levels of plutonium too high and the empty ones too low, so the real gap may be much wider than r²SCAN's, as it was by 1.5 to 2 eV in our tests of three dioxides.", "With spin–orbit coupling a gap in r²SCAN+rVV10 is usually too narrow, so it needn't be nearer the real one than the gap without.", "r²SCAN+rVV10 can choose the wrong magnetic order, or give one to a crystal that really has none."], "caution": "Some of these results are doubtful; see the notes after them.", "structure": {"cell": {"a": 6.819, "c": 6.265}, "sites": [["Li", "2c", "1/3", "2/3", 0], ["Pu", "1a", 0, 0, 0], ["Br", "6k", 0.3361, 0, 0.2451]], "relaxed_in": "r²SCAN+rVV10", "starting_structure": "a guess, made by putting other elements into another crystal's structure, and relaxing or resizing it with learned potentials"}, "values": {"curie_temperature_K": null}, "ground_state": {"method": "r²SCAN+rVV10", "program": "dft", "energy_above_hull_meV_per_atom": 0, "magnetic_order": "ferromagnetic", "kind_of_order_is_decided_in_this_method": false}, "notes_on_the_results": {"notes": ["The fit is too poor for any of the figures below to be given as a value. Such a misfit comes from couplings of more than two spins, from orbitals that are filled differently in different orders, or from longer couplings than could be fitted.", "They are fitted to E = −Σ J e·e over pairs of unit vectors, so a positive J favours parallel spins. There are 4 couplings, out to 9.3 Å, which take in those of longer bonds. Of the couplings, 3 are too small to tell from none, and taken as none. The fit misses the energies by 2.9 meV per spin, where those energies span 6.7 meV per spin. The spins are Pu 4.0 μB, by the orders' net moments. Spin–orbit coupling is left out, and the functional describes the f moments of Pu badly, so what follows may be far from the truth.", "The chief couplings in meV, each with the first atom's number of such neighbours: Pu–Pu −0.54 (6 at 6.82 Å).", "All of one atom's couplings add up to: Pu −3.26 meV.", "Cooled in UppASD, the model ends in a spiral or canted state, 2.4 meV per spin below this order. In that state the Pu–Pu pairs at 6.82 Å that are parallel in this order have a mean cosine of −0.50. The gain is under twice what the fit misses its own energies by, so it doesn't show which state is really lower.", "In a classical Monte Carlo (UppASD) the cooled state orders at 1.9 K, against 6.3 K in mean field. That state isn't the collinear order that was calculated. In one direction its order has next to no stiffness, since its layers or chains are hardly coupled or since couplings cancel, and a lone layer or chain of such spins never quite orders. So the Monte Carlo's figure is only an estimate: the temperature at which the order spreads across the finite sample that was simulated, or across one of its layers. Whether and where the real crystal orders would depend on its anisotropy and on quantum fluctuations, which are left out. The Curie–Weiss temperature is −13 K for these classical spins.", "The remaining notes are on the crystal's structure and ground state.", "The ground state's moments on plutonium are the spins alone, without the orbital moments that spin–orbit coupling brings. The real moments on plutonium, and their order, may be quite different, or they may vanish.", "The magnetic order is undecided, since the lowest states are too close to rank with confidence.", "The gap depends on the order: in r²SCAN+rVV10 and on the same k-points, another state, with opposed spins and no net moment, has a gap that is 0.09 eV wider.", "A distortion to a lower symmetry strains the crystal by up to 1.1% and shifts atoms by up to 0.02 Å, which is averaged out in the structure that is given."]}, "run_times": {"this_property": ["r²SCAN+rVV10 single point, 14 runs (spin-polarised): from 16 s (18 atoms, 48 k-points) to 8.0 min (36 atoms, 24 k-points) on 16 vCPUs, summing to 32 min.", "UppASD, classical Heisenberg Monte Carlo temperature scan with the model's ground state (2 spins and 6 couplings per cell, supercells of some thousands of spins): 61 s on 16 vCPUs (AMD EPYC).", "Together these used 8.9 vCPU-hours."]}}